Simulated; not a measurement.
{"formula": "KSr2AcS4", "space_group": "P2/m", "property": "refractive index and optical absorption", "method": {"name": "r²SCAN+rVV10 by independent particles, moved to HSE06's gap, without excitons, local fields, phonons or spin–orbit coupling", "program": "dft", "known_error": "In our tests on 54 crystals with direct gaps over 1.2 eV, it missed the refractive index measured below the gap by 3% on average, while Abbe numbers were about a quarter too high, and absorption near the edge was often only half the measured."}, "notes": ["The onsets share the error of HSE06's gap. In our tests on 150 semiconductors to which it gave 1 to 4 eV, HSE06 missed the measured gap by 0.3 eV on average, and was up to about 1 eV too narrow in ionic ones.", "The remaining notes are on the crystal's structure and ground state.", "The gap in r²SCAN+rVV10 is typically 20 to 30% too narrow, by our tests."], "values": {"refractive_index_at_long_wavelengths": 2.11, "electronic_permittivity": 4.43, "refractive_index_at_589_nm": 2.2, "refractive_index_at_589_nm_by_polarisation": {"at 40° from c": 2.17, "along b": 2.19, "at 22° from a": 2.23}, "birefringence_at_long_wavelengths": 0.053, "birefringence_at_589_nm": 0.064, "abbe_number": null, "onset_of_direct_absorption_at_1_per_μm_eV": 3.5, "onset_above_band_gap_eV": 0.81, "onset_of_direct_absorption_at_10_per_μm_eV": 3.84, "direct_absorption_at_589_nm_per_μm": 0, "efficiency_of_an_ideal_solar_cell_0.5_μm_thick_by_direct_absorption_percent": 2.9}, "structure": {"cell": {"a": 7.443, "b": 4.331, "c": 7.44, "beta": 108.69}, "sites": [["K", "1a", 0, 0, 0], ["Sr", "1e", 0.5, 0.5, 0], ["Sr", "1g", 0.5, 0, 0.5], ["Ac", "1f", 0, 0.5, 0.5], ["S", "2m", 0.2512, 0, 0.7417], ["S", "2n", 0.2611, 0.5, 0.2677]], "relaxed_in": "r²SCAN+rVV10", "starting_structure": "a calculated one from the Alexandria database"}, "ground_state": {"method": "r²SCAN+rVV10", "program": "dft", "energy_above_hull_meV_per_atom": 41, "magnetic_order": "none"}, "notes_on_the_results": {"notes": ["Every transition is moved up by 0.58 eV, which makes the least direct gap 2.69 eV, as in HSE06. That is also its band gap.", "The transition across r²SCAN+rVV10's least direct gap, at Γ, is weak: its Kane energy 2|p|²/m is 0.08 eV, as a mean over polarisations. The first transition at that point whose mean Kane energy is 1 eV or more lies 1.01 eV higher.", "Direct absorption that is under 1 per μm, but can still matter in a thick piece, begins at the least direct gap of 2.69 eV.", "Some polarisation reaches 1 per μm at 3.44 eV, and at 3.66 eV all of them do, a spread of 0.22 eV. The first polarisation lies along b and the last at 23° from c, 90° apart.", "Up to 10 eV, the mean ε₂, smoothed by 0.1 eV, has peaks of 6.8 at 7.3 eV and 5.3 at 8.6 eV.", "The mean index rises by 0.0761 from 656 to 486 nm, for an Abbe number of 15.7, which doesn't count, since the crystal absorbs at or near those wavelengths.", "Sunlight (AM1.5G) offers 4.1 mA/cm² above the band gap of 2.69 eV, of which a film 500 nm thick on a mirror, with no reflection at its front, absorbs 1.4. With only the radiative loss of a perfect absorber with that gap, a film's efficiency would be 2.9%."]}, "run_times": {"this_property": ["HSE06 single point with band energies (8 atoms, 48 k-points, bands at 5 k-points): 28 s on 16 vCPUs (Intel Xeon).", "r²SCAN+rVV10 single point with independent-particle optics, 2 runs (8 atoms, 80 k-points): 37 s (1 k-point for the optics, 38 empty bands) and 10 min (63 empty bands, k·p interpolation between the k-points) on 4 vCPUs (Intel Xeon).", "Together these used 52 vCPU-minutes."]}}